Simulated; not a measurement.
{"formula": "Y2ScAlC", "space_group": "P4/mmm", "property": "Bader charges", "method": {"name": "r²SCAN, with Bader's analysis of the density", "program": "our DFT code", "known_error": "In our tests on over 100 crystals, our DFT code's and VASP's mean charges of an element differed by 0.01 e in the median, and by about 0.3 e at most, in perchlorates, where our DFT code's match a calculation with all the electrons."}, "notes": ["A Bader charge is not an oxidation state: in a salt it's usually smaller, and in an alloy it also counts how the atoms share the space.", "Our own script averages the atoms' charges, and gives any maximum of the density on a bond between two like atoms of a non-metal or metalloid to those atoms.", "Electrons between the atoms, as in an electride, count as an atom's unless the density has a maximum there."], "values": {"mean_charges_e": {"Y": 1.59, "Sc": 1.51, "Al": -2.29, "C": -2.39}, "mean_basin_volumes_Å3": {"Y": 16.8, "Sc": 13.1, "Al": 42.3, "C": 19.1}}, "structure": {"cell": {"a": 4.884, "c": 4.534}, "sites": [["Y", "2e", 0, 0.5, 0.5], ["Sc", "1a", 0, 0, 0], ["Al", "1c", 0.5, 0.5, 0], ["C", "1b", 0, 0, 0.5]], "relaxed_in": "r²SCAN", "starting_structure": "a calculated one from the Alexandria database"}, "ground_state": {"method": "r²SCAN", "program": "our DFT code", "energy_above_hull_meV_per_atom": 16, "magnetic_order": "none"}, "run_times": {"this_property": ["Our DFT code, r²SCAN single point with Bader charges (5 atoms, 784 k-points): 9 s on 4 vCPUs (AMD EPYC)."]}}